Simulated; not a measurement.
{"formula": "Mn5Co6Si", "space_group": "Immm", "property": "Bader charges", "method": {"name": "r²SCAN, with Bader's analysis of the density", "program": "our DFT code", "known_error": "In our tests on over 100 crystals, our DFT code's and VASP's mean charges of an element differed by 0.01 e in the median, and by about 0.3 e at most, in perchlorates, where our DFT code's match a calculation with all the electrons."}, "notes": ["A Bader charge is not an oxidation state: in a salt it's usually smaller, and in an alloy it also counts how the atoms share the space.", "Our own script averages the atoms' charges, and gives any maximum of the density on a bond between two like atoms of a non-metal or metalloid to those atoms.", "Electrons between the atoms, as in an electride, count as an atom's unless the density has a maximum there.", "The remaining notes are on the crystal's structure and ground state.", "r²SCAN puts the magnetic metals Cr, Fe and Co too low in energy beside many of their compounds, so one that has been made can seem unstable, most of all where that element is among its competing phases.", "r²SCAN can give a metal moments that are too large, or that the real one lacks, and can choose the wrong order.", "r²SCAN's large moments on Mn made several metals' volumes over 5% too large in our tests."], "values": {"mean_charges_e": {"Mn": 0.51, "Co": -0.45, "Si": 0.14}, "mean_basin_volumes_Å3": {"Mn": 10.3, "Co": 12.0, "Si": 11.9}}, "structure": {"cell": {"a": 3.99, "b": 5.658, "c": 11.981}, "sites": [["Mn", "2a", 0, 0, 0], ["Mn", "4i", 0, 0, 0.3336], ["Mn", "4j", 0.5, 0, 0.1663], ["Co", "4h", 0, 0.2451, 0.5], ["Co", "8l", 0, 0.2528, 0.1653], ["Si", "2d", 0.5, 0, 0.5]], "relaxed_in": "r²SCAN", "starting_structure": "a calculated one from the Alexandria database"}, "ground_state": {"method": "r²SCAN", "program": "our DFT code", "energy_above_hull_meV_per_atom": 49, "magnetic_order": "ferromagnetic"}, "run_times": {"this_property": ["Our DFT code, r²SCAN single point with Bader charges (12 atoms, 648 k-points, spin-polarised): 53 s on 16 vCPUs (AMD EPYC)."]}}